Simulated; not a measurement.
{"formula": "Pt5Cu4Zn", "space_group": "P4/mmm", "property": "electric field gradients and quadrupole couplings", "method": {"name": "r²SCAN", "program": "dft", "known_error": "These runs use's own PAW data, which differ from the ground state's."}, "notes": ["The gradients are for atoms at rest. Vzz is the tensor's principal value of largest size. A coupling is the size of eQVzz/h, for the isotope's tabulated quadrupole moment Q (Stone, IAEA, INDC(NDS)-0833, 2021). A site's number counts its element's sites in the structure's order.", "Spin–orbit coupling is left out, which can move the gradients at and beside Pt. In our tests it moved some heavy elements' by next to nothing, and Bi's in Bi₂Se₃ by over half."], "caution": "Some of these results are doubtful; see the notes after them.", "structure": {"cell": {"a": 2.779, "c": 17.612}, "sites": [["Pt", "1a", 0, 0, 0], ["Pt", "2g", 0, 0, 0.1989], ["Pt", "2g", 0, 0, 0.3988], ["Cu", "2h", 0.5, 0.5, 0.0994], ["Cu", "2h", 0.5, 0.5, 0.2981], ["Zn", "1d", 0.5, 0.5, 0.5]], "relaxed_in": "r²SCAN", "starting_structure": "a calculated one from the Alexandria database"}, "values": {"sites": {"Pt1": {"Vzz_1e21_V_per_m2": 1.84, "asymmetry": 0.0, "Vzz_axis": "along c"}, "Pt2": {"Vzz_1e21_V_per_m2": 2.64, "asymmetry": 0.0, "Vzz_axis": "along c"}, "Pt3": {"Vzz_1e21_V_per_m2": 12.2, "asymmetry": 0.0, "Vzz_axis": "along c"}, "Cu1": {"Vzz_1e21_V_per_m2": -0.38, "asymmetry": 0.0, "isotope": "63Cu", "quadrupole_coupling_size_MHz": 2.01, "highest_NQR_line_MHz": 1.0}, "Cu2": {"Vzz_1e21_V_per_m2": -0.51, "asymmetry": 0.0, "isotope": "63Cu", "quadrupole_coupling_size_MHz": 2.72, "highest_NQR_line_MHz": 1.36}, "Zn": {"Vzz_1e21_V_per_m2": -2.88, "asymmetry": 0.0, "isotope": "67Zn", "quadrupole_coupling_size_MHz": 8.48, "highest_NQR_line_MHz": 2.55}}}, "ground_state": {"method": "r²SCAN", "program": "dft", "energy_above_hull_meV_per_atom": 22, "magnetic_order": "none"}, "notes_on_the_results": {"notes": ["By Löwdin's projections in the DFT code, Pt1's d orbitals hold 9.17 electrons, and dxy + dx²−y² − (dxz + dyz)/2 − dz² is −0.16, with z along the axis of Vzz; Pt2's d orbitals hold 9.18 electrons, and dxy + dx²−y² − (dxz + dyz)/2 − dz² is −0.16, with z along the axis of Vzz; Pt3's d orbitals hold 9.24 electrons, and dxy + dx²−y² − (dxz + dyz)/2 − dz² is −0.12, with z along the axis of Vzz. These counts move charge from anions to cations, so they compare only between sites with like neighbours, and to about 0.03 electron. A positive imbalance makes Vzz more positive, but uneven p orbitals, which aren't counted, often outweigh it.", "The gradient at Pt1, Pt2 and Pt3 is what is left of large parts that cancel.", "At Cu1, Cu2 and Zn, a coarser mesh of k-points may change the gradient by up to a quarter, or by 0.04 × 10²¹ V/m² where it is small.", "We haven't compared a gradient at Pt1, Pt2 and Pt3 with measurement, so the known error doesn't cover it."]}, "run_times": {"this_property": ["r²SCAN single point with electric field gradients (10 atoms, 2,904 k-points): 1.9 min on 4 vCPUs (Intel Xeon).", "r²SCAN single point with electric field gradients on a coarser k-mesh as a check (10 atoms, 1,352 k-points): 38 s on 4 vCPUs (Intel Xeon).", "r²SCAN single point (10 atoms, 676 k-points): 39 s on 4 vCPUs (AMD EPYC).", "Together these used 13 vCPU-minutes."]}}